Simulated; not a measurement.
{"formula": "Pr3Sn5", "space_group": "Cmcm", "property": "Bader charges", "method": {"name": "r²SCAN, with Bader's analysis of the density", "program": "our DFT code", "known_error": "In our tests on ten compounds of lanthanides with 4f in the core, our DFT code's charge on the lanthanide was 0.03 to 0.08 e higher than VASP's, and no other element's differed by more."}, "notes": ["Sites are numbered by element in the order of the structure's list, and are given only where an element's atoms differ by 0.05 e or more.", "A Bader charge is not an oxidation state: in a salt it's usually smaller, and in an alloy it also counts how the atoms share the space.", "Our own script averages the atoms' charges, and gives any maximum of the density on a bond between two like atoms of a non-metal or metalloid to those atoms.", "Electrons between the atoms, as in an electride, count as an atom's unless the density has a maximum there.", "The values leave out spin–orbit coupling.", "The remaining notes are on the crystal's structure and ground state.", "A real form can lie above another if it is made at high pressure or temperature. DFT can also misrank two forms, as r²SCAN puts rutile above anatase, and hcp Co above bcc.", "Pr is calculated as trivalent, with its 4f electrons held in the core, so their moment and levels are left out. Its PAW file is pslibrary's, regenerated with an added f projector that was set by agreement with VASP.", "The ground state's values with spin–orbit coupling are our DFT code's without it, plus the changes that VASP finds in r²SCAN, since our DFT code can't add it with our PAW files that hold 4f electrons in the core."], "caution": "The crystal's structure or ground state is in some doubt; see the notes after the results.", "structure": {"cell": {"a": 10.327, "b": 8.25, "c": 10.68}, "sites": [["Pr", "4c", 0, 0.1384, 0.25], ["Pr", "8e", 0.3003, 0, 0], ["Sn", "4c", 0, 0.5277, 0.25], ["Sn", "8f", 0, 0.1765, 0.5486], ["Sn", "8g", 0.2101, 0.7849, 0.25]], "relaxed_in": "r²SCAN", "starting_structure": "a calculated one from the Materials Project"}, "values": {"mean_charges_e": {"Pr": 1.34, "Sn": -0.8}, "charges_of_unlike_sites_e": {"Sn1": -0.75, "Sn2": -0.81, "Sn3": -0.82}, "mean_basin_volumes_Å3": {"Pr": 23.5, "Sn": 31.4}}, "ground_state": {"method": "r²SCAN", "program": "our DFT code", "energy_above_hull_meV_per_atom": 24, "magnetic_order_without_4f_moments": "none"}, "notes_on_the_results": {"notes": ["The remaining notes are on the crystal's structure and ground state.", "The crystal lies 24 meV per atom above another structure of this formula, one built by analogy with a form of Pr₃Ge₅, in space group Fdd2."]}, "run_times": {"this_property": ["Our DFT code, r²SCAN single point with Bader charges (16 atoms, 192 k-points): 22 s on 16 vCPUs (AMD EPYC)."]}}